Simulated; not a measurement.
{"material": "amorphous SiO₂/largely crystalline HfO₂ with an oxide layer of 75% U and 25% Te", "family": "dipole layers between amorphous silica and largely crystalline hafnia", "design": {"dopant": "Te", "codopant": "U", "share": 75}, "added_cations_1e14_per_cm2": {"Te": 1.81, "U": 5.44}, "method": "Learned potentials made this structure. NEP89 quenched the two films, and PET-MAD relaxed them, and then, with every mass set to 25 u, melted the middle of the stack at 5000 K, held it at 3200 K for 4.5 ps, cooled it to 1400 K in 9 ps and then to 100 K, and relaxed it. r²SCAN at 500 eV (PAW, Γ point, dipole correction) then relaxed it for up to 12 steps, towards 0.12 eV/Å. Atoms tagged 0 stayed where the potentials put them, and those tagged 2 moved as one body. The undoped stacks' and crystalline oxides' values were calculated beforehand in the DFT code, with the same PAW files. A threshold shift is the vacuum step of a blank, which is the same stack with a layer of HfO₂, less this stack's.", "check_against_measurements": "This method missed its check: for six elements, differences between mean shifts were 0.32 V off, where 0.25 was allowed and predicting no change gives 0.44. That supports a large change's direction, and not its size. The other quantities are unchecked. No measured shift was compared for Te. No measured shift was compared for U.", "limits": "There is no silicon channel, gate metal or fixed charge, and the layer was put at the interface by hand. The potentials have no explicit long-range electrostatics. PET-MAD's energies favour large dipoles more than r²SCAN's do, so it probably exaggerates differences between layers. The slab's free faces can set its gap. The melt's height is fixed by an assumed volume for each oxide, which the added thickness mostly repeats.", "note": "This is one small glass. Its step scatters from glass to glass by 0.6 to 1.2 V, depending on the layer, so only the mean of many is a prediction. A state's shares are as the DFT code divides it among the atoms, and another division would give other shares.", "zero_of_the_shifts": "The blank only adds HfO₂ to HfO₂, which should shift nothing, yet its vacuum step lies 0.26 ± 0.05 V from that of the stack with no layer, for an unknown cause. So the zero of these shifts is unsure by about that much, and those from the blank were mostly more negative than the measured ones.", "threshold_shift_of_all_cells_V": {"mean": -0.305, "standard_error": 0.071, "cells": 121, "mean_from_the_stack_with_no_layer": -0.029}, "r2SCAN": {"vacuum_step_hafnia_less_silica_eV": -1.397, "slab_gap_eV": 1.604, "highest_filled_state_shares": {"O": 0.71, "Si": 0.01, "Hf": 0.0, "U": 0.28, "Te": 0.0}, "lowest_empty_state_shares": {"O": 0.12, "Si": 0.0, "Hf": 0.01, "U": 0.87, "Te": 0.0}, "threshold_shift_V": -0.444, "largest_force_left_eV_per_angstrom": 0.09, "dopants": {"Te": {"effective_coordination_number": 3.31, "oxygen_bond_angstrom": 1.909, "share_of_its_oxygens_on_Si": 0.5, "share_of_its_oxygens_on_Hf": 0.17}, "U": {"effective_coordination_number": 4.48, "oxygen_bond_angstrom": 2.003, "share_of_its_oxygens_on_Si": 0.15, "share_of_its_oxygens_on_Hf": 0.5}}, "Si_O_Si_bridges": 44, "oxygens_on_one_Si": 8, "O_O_bonds": 0}, "structure_from_the_learned_potentials": {"cell_angstrom": [10.5, 10.5, 31.0], "elements": "O Si O Si O O Si Si O Si O Si O O O O Si O O O O Si Si O O O Si O O O O O Si O O O O Si O O O O Si O O Si Si Si O O O Si O O Si O O O O O O Si Si O O O O O Si Si Si Si O Hf O O Hf O O O Hf Hf O O O Hf O Hf O Hf O O Hf O O O O Hf O O O O O Hf Hf O O Hf Hf O O Hf Hf O Hf O O Hf O O O O O O O O Hf O Hf O Hf O O O O O O Hf O O O Hf Hf Hf O O O O U O O O U O O U U Te O Te O O U O O O O O O O U O O O", "tags": "001110000111110001010111100110010101011101101011111100110110000000000011112222222112121111212222121111112121222222222121111222211122121211112111111111111111111111111111111111", "positions_angstrom": [[10.264, 2.8, 5.77], [2.263, 7.018, 7.314], [5.036, 5.276, 12.71], [9.063, 1.028, 10.99], [3.813, 8.826, 10.471], [3.798, 2.827, 8.559], [10.419, 5.594, 7.81], [8.931, 3.667, 6.279], [3.517, 6.931, 6.311], [5.672, 6.434, 13.677], [5.755, 2.085, 10.016], [4.152, 2.47, 10.117], [7.713, 4.343, 12.228], [5.68, 10.346, 11.287], [2.628, 7.058, 8.895], [5.298, 7.05, 8.135], [6.586, 6.3, 8.727], [1.06, 3.271, 15.248], [7.691, 7.498, 8.792], [8.85, 6.403, 10.92], [1.378, 5.684, 7.131], [1.833, 6.193, 14.304], [3.558, 8.698, 13.906], [9.256, 2.501, 10.316], [0.072, 0.358, 11.016], [4.754, 1.205, 6.618], [3.985, 2.627, 6.955], [7.893, 0.434, 10.038], [2.284, 7.706, 13.869], [5.816, 10.239, 8.588], [1.142, 0.468, 6.4], [4.874, 7.848, 13.558], [9.658, 3.0, 8.84], [3.481, 9.932, 12.83], [2.437, 2.69, 6.406], [2.579, 5.067, 13.366], [10.167, 6.987, 8.586], [7.48, 5.803, 11.577], [3.719, 3.696, 11.11], [8.692, 0.816, 12.549], [7.506, 3.908, 5.492], [1.369, 8.366, 10.901], [6.3, 0.538, 9.933], [3.308, 9.922, 7.71], [0.253, 5.886, 14.235], [5.055, 7.336, 6.548], [0.427, 9.492, 10.217], [9.039, 7.398, 9.664], [6.461, 5.749, 10.268], [1.638, 2.166, 12.68], [9.454, 8.85, 10.15], [3.58, 5.026, 12.077], [1.452, 8.335, 6.806], [1.031, 9.946, 8.807], [2.737, 7.626, 10.385], [3.469, 1.05, 10.642], [5.306, 8.948, 6.324], [3.12, 6.327, 11.227], [7.044, 6.754, 12.831], [5.923, 6.235, 5.682], [10.247, 4.506, 8.992], [1.723, 9.815, 7.385], [6.281, 4.722, 6.254], [6.855, 5.044, 7.743], [4.933, 3.802, 6.326], [8.547, 2.899, 7.662], [9.44, 5.187, 6.589], [0.447, 2.175, 8.255], [0.943, 2.064, 6.685], [4.836, 10.209, 7.283], [4.058, 10.176, 11.328], [8.14, 3.64, 13.626], [4.156, 2.691, 21.664], [0.879, 9.402, 19.687], [0.685, 6.487, 25.444], [0.68, 8.928, 25.506], [9.434, 2.54, 25.083], [2.43, 6.536, 23.485], [4.18, 6.485, 25.442], [2.431, 1.288, 23.501], [2.43, 7.782, 25.074], [2.052, 6.551, 17.925], [9.43, 6.027, 16.815], [9.431, 9.261, 23.692], [4.378, 9.905, 17.976], [5.933, 2.54, 25.083], [5.821, 2.954, 19.872], [5.883, 1.549, 21.433], [7.461, 4.659, 18.042], [2.418, 6.884, 21.373], [5.928, 6.54, 23.485], [0.649, 8.021, 18.07], [0.684, 5.123, 23.967], [2.431, 4.006, 23.686], [7.682, 8.928, 25.508], [0.682, 3.685, 25.502], [7.688, 0.207, 21.862], [9.431, 7.784, 25.076], [9.473, 10.412, 20.01], [4.157, 7.963, 21.619], [7.613, 5.408, 21.769], [8.815, 7.72, 19.369], [5.953, 0.212, 19.979], [9.351, 6.688, 21.348], [4.182, 10.375, 23.984], [9.037, 8.568, 15.699], [9.434, 6.536, 23.489], [0.751, 4.118, 20.023], [7.683, 10.376, 23.986], [5.933, 4.011, 23.688], [7.683, 1.243, 25.46], [2.432, 2.538, 25.084], [0.682, 10.375, 23.984], [9.435, 4.006, 23.684], [7.685, 5.122, 23.965], [0.685, 1.241, 25.46], [4.18, 8.927, 25.504], [9.592, 1.408, 21.414], [4.183, 1.241, 25.459], [9.65, 3.056, 13.351], [4.146, 5.406, 21.81], [0.727, 5.428, 21.764], [0.701, 2.693, 21.627], [5.933, 9.265, 23.696], [7.685, 3.685, 25.498], [5.932, 1.292, 23.501], [5.931, 7.783, 25.074], [8.854, 0.918, 15.258], [7.556, 9.429, 20.183], [2.464, 2.975, 19.814], [4.181, 5.122, 23.967], [2.431, 9.261, 23.693], [7.779, 2.707, 21.421], [9.432, 1.287, 23.503], [0.525, 7.931, 21.123], [7.68, 6.488, 25.438], [6.829, 7.296, 17.226], [2.417, 1.548, 21.381], [9.421, 5.193, 19.951], [4.18, 0.156, 21.803], [4.181, 3.684, 25.5], [4.134, 4.134, 20.153], [4.24, 9.434, 20.057], [5.914, 6.825, 21.373], [9.687, 2.618, 19.657], [2.035, 6.029, 15.93], [6.982, 2.447, 13.872], [8.339, 4.475, 14.967], [5.607, 5.841, 17.399], [0.952, 4.823, 18.048], [2.432, 0.171, 19.852], [2.505, 5.577, 19.816], [7.677, 3.938, 19.795], [6.053, 0.486, 15.822], [4.46, 4.376, 17.906], [10.372, 4.594, 15.912], [9.122, 1.151, 17.787], [7.363, 0.602, 14.165], [3.724, 9.32, 15.401], [4.253, 0.347, 16.415], [7.946, 9.796, 18.086], [5.659, 5.902, 15.187], [0.404, 1.516, 13.849], [0.206, 0.101, 17.795], [2.598, 8.139, 19.652], [5.913, 8.208, 19.837], [1.104, 0.134, 14.807], [9.783, 2.89, 17.034], [3.969, 6.996, 17.577], [0.738, 0.142, 21.828], [8.94, 8.022, 17.405], [5.8, 5.524, 19.806], [7.547, 2.015, 18.215], [7.725, 7.954, 21.634]]}, "structure_after_r2SCAN": {"cell_angstrom": [10.5, 10.5, 31.0], "elements": "O Si O Si O O Si Si O Si O Si O O O O Si O O O O Si Si O O O Si O O O O O Si O O O O Si O O O O Si O O Si Si Si O O O Si O O Si O O O O O O Si Si O O O O O Si Si Si Si O Hf O O Hf O O O Hf Hf O O O Hf O Hf O Hf O O Hf O O O O Hf O O O O O Hf Hf O O Hf Hf O O Hf Hf O Hf O O Hf O O O O O O O O Hf O Hf O Hf O O O O O O Hf O O O Hf Hf Hf O O O O U O O O U O O U U Te O Te O O U O O O O O O O U O O O", "tags": "001110000111110001010111100110010101011101101011111100110110000000000011112222222112121111212222121111112121222222222121111222211122121211112111111111111111111111111111111111", "positions_angstrom": [[10.264, 2.8, 5.77], [2.263, 7.018, 7.314], [5.097, 5.283, 12.655], [9.086, 1.01, 10.955], [3.879, 8.83, 10.43], [3.798, 2.827, 8.559], [10.419, 5.594, 7.81], [8.931, 3.667, 6.279], [3.517, 6.931, 6.311], [5.704, 6.486, 13.566], [5.81, 2.096, 9.978], [4.207, 2.472, 10.088], [7.708, 4.32, 12.113], [5.742, 10.363, 11.264], [2.628, 7.058, 8.895], [5.298, 7.05, 8.135], [6.586, 6.3, 8.727], [1.059, 3.317, 15.143], [7.691, 7.498, 8.792], [8.873, 6.379, 10.878], [1.378, 5.684, 7.131], [1.861, 6.24, 14.13], [3.592, 8.732, 13.796], [9.273, 2.494, 10.315], [0.106, 0.361, 11.018], [4.754, 1.205, 6.618], [3.985, 2.627, 6.955], [7.94, 0.421, 9.97], [2.317, 7.746, 13.703], [5.816, 10.239, 8.588], [1.142, 0.468, 6.4], [4.908, 7.89, 13.416], [9.658, 3.0, 8.84], [3.518, 9.988, 12.761], [2.437, 2.69, 6.406], [2.643, 5.078, 13.292], [10.167, 6.987, 8.586], [7.5, 5.798, 11.523], [3.791, 3.701, 11.071], [8.701, 0.804, 12.505], [7.506, 3.908, 5.492], [1.43, 8.388, 10.902], [6.346, 0.548, 9.9], [3.308, 9.922, 7.71], [0.284, 5.912, 14.003], [5.055, 7.336, 6.548], [0.457, 9.487, 10.223], [9.046, 7.407, 9.653], [6.445, 5.76, 10.256], [1.744, 2.204, 12.611], [9.486, 8.836, 10.183], [3.648, 5.029, 12.013], [1.452, 8.335, 6.806], [1.031, 9.946, 8.807], [2.789, 7.644, 10.366], [3.527, 1.051, 10.586], [5.306, 8.948, 6.324], [3.203, 6.344, 11.188], [7.104, 6.76, 12.775], [5.923, 6.235, 5.682], [10.247, 4.506, 8.992], [1.723, 9.815, 7.385], [6.281, 4.722, 6.254], [6.855, 5.044, 7.743], [4.933, 3.802, 6.326], [8.547, 2.899, 7.662], [9.44, 5.187, 6.589], [0.447, 2.175, 8.255], [0.943, 2.064, 6.685], [4.836, 10.209, 7.283], [4.12, 10.19, 11.27], [8.157, 3.634, 13.501], [4.122, 2.885, 21.431], [0.846, 9.598, 19.421], [0.655, 6.699, 25.203], [0.65, 9.14, 25.265], [9.405, 2.752, 24.842], [2.401, 6.748, 23.245], [4.151, 6.698, 25.202], [2.402, 1.5, 23.261], [2.401, 7.994, 24.834], [2.034, 6.716, 17.718], [9.417, 6.256, 16.552], [9.401, 9.473, 23.452], [4.333, 10.087, 17.774], [5.904, 2.752, 24.842], [5.799, 3.152, 19.662], [5.851, 1.735, 21.192], [7.43, 4.819, 17.838], [2.378, 7.092, 21.14], [5.899, 6.752, 23.244], [0.631, 8.187, 17.82], [0.654, 5.335, 23.727], [2.402, 4.218, 23.445], [7.653, 9.141, 25.267], [0.652, 3.897, 25.261], [7.66, 0.401, 21.615], [9.402, 7.996, 24.835], [9.434, 10.624, 19.765], [4.117, 8.165, 21.387], [7.583, 5.594, 21.517], [8.812, 7.937, 19.17], [5.923, 0.399, 19.743], [9.327, 6.908, 21.1], [4.152, 10.587, 23.743], [8.945, 8.715, 15.433], [9.405, 6.748, 23.248], [0.719, 4.314, 19.807], [7.653, 10.588, 23.745], [5.904, 4.223, 23.448], [7.654, 1.455, 25.22], [2.403, 2.75, 24.843], [0.652, 10.587, 23.744], [9.406, 4.218, 23.443], [7.656, 5.335, 23.724], [0.656, 1.453, 25.219], [4.15, 9.139, 25.263], [9.561, 1.605, 21.188], [4.154, 1.453, 25.218], [9.682, 3.095, 13.24], [4.126, 5.612, 21.57], [0.695, 5.637, 21.53], [0.668, 2.892, 21.404], [5.903, 9.477, 23.455], [7.656, 3.897, 25.258], [5.903, 1.504, 23.261], [5.902, 7.995, 24.834], [8.855, 1.005, 15.196], [7.523, 9.609, 19.94], [2.427, 3.171, 19.593], [4.152, 5.334, 23.726], [2.401, 9.473, 23.452], [7.747, 2.896, 21.222], [9.403, 1.499, 23.262], [0.496, 8.132, 20.882], [7.65, 6.7, 25.198], [6.807, 7.457, 17.052], [2.382, 1.741, 21.144], [9.386, 5.398, 19.717], [4.146, 0.359, 21.565], [4.152, 3.896, 25.259], [4.099, 4.319, 19.934], [4.205, 9.627, 19.824], [5.874, 7.033, 21.147], [9.643, 2.832, 19.447], [2.004, 6.114, 15.757], [7.014, 2.446, 13.756], [8.328, 4.53, 14.812], [5.579, 6.003, 17.235], [0.885, 5.007, 17.843], [2.388, 0.364, 19.618], [2.471, 5.766, 19.596], [7.661, 4.136, 19.605], [5.987, 0.65, 15.668], [4.373, 4.576, 17.72], [10.344, 4.7, 15.711], [9.091, 1.322, 17.602], [7.381, 0.618, 14.09], [3.773, 9.332, 15.291], [4.189, 0.459, 16.186], [7.919, 9.963, 17.816], [5.653, 5.99, 15.087], [0.475, 1.573, 13.748], [0.2, 0.288, 17.569], [2.559, 8.33, 19.414], [5.88, 8.397, 19.614], [1.28, 0.253, 14.709], [9.69, 3.112, 16.871], [3.963, 7.183, 17.388], [0.703, 0.342, 21.589], [8.923, 8.173, 17.154], [5.786, 5.715, 19.572], [7.518, 2.154, 18.089], [7.69, 8.15, 21.411]]}, "run_times": ["melt and quench of 2 cells with the learned potential PET-MAD, 64 runs (174 atoms): 2,227 to 6,177 s each on 4 vCPUs (AMD EPYC, Intel Xeon).", "r²SCAN relaxation, 127 runs (174 atoms): 573 to 6,241 s each on 16 vCPUs (AMD EPYC, Intel Xeon).", "HSE06 single point, 4 runs (174 atoms): 844 to 1,177 s each on 16 vCPUs (AMD EPYC)."]}